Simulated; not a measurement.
{"material": "amorphous Ge₂₁Te₅₀Se₂₉", "nominal_atomic_percent": {"Ge": 21.0, "Se": 29.0, "Te": 50.0}, "how_its_cells_were_made": "A learned potential (a NEP) cooled 6 melts of about 100 atoms (starting temperature 1200 K) at 0.7 K/ps, under 0.3 GPa, and another, PET-MAD, annealed them. VASP, in r²SCAN+rVV10 without spin, then relaxed each glass's atoms and volume at 0 K. The melts were cooled under a load, which was chosen to bring six trial glasses near their measured densities. So fast a quench leaves more disorder than a real glass has, and the composition may really crystallise or unmix.", "cell": "Number 5 of 6. One cell's values scatter about the glass's.", "atoms_in_the_cell": {"Ge": 21, "Se": 29, "Te": 50}, "structure": {"method": "A learned potential's quench, last relaxed in r²SCAN+rVV10 by our DFT code.", "cubic_cell_side_angstrom": 15.061, "positions_angstrom": {"Ge": [[2.09, 13.12, 14.07], [2.14, 0.92, 1.28], [8.85, 2.06, 4.81], [11.61, 5.16, 0.78], [11.36, 8.44, 6.82], [7.13, 0.1, 7.12], [0.62, 5.12, 12.96], [1.14, 2.62, 10.36], [13.1, 11.2, 12.56], [7.59, 13.95, 3.78], [13.04, 10.32, 4.08], [10.44, 10.17, 10.14], [2.84, 7.96, 6.42], [8.14, 14.21, 9.84], [7.87, 7.39, 6.91], [13.32, 7.9, 2.04], [6.84, 11.38, 1.59], [2.93, 2.72, 4.2], [2.19, 11.29, 7.54], [1.15, 11.99, 10.81], [10.21, 5.37, 5.46]], "Se": [[13.16, 5.56, 2.53], [7.84, 12.75, 0.02], [9.63, 14.88, 4.57], [9.2, 9.27, 6.28], [7.85, 2.34, 6.95], [14.94, 9.06, 3.34], [1.33, 9.08, 7.92], [10.98, 3.18, 5.0], [6.37, 7.93, 8.68], [8.05, 11.63, 3.64], [12.81, 10.3, 6.44], [8.09, 10.47, 9.81], [5.81, 14.28, 5.35], [8.96, 13.73, 7.66], [4.57, 12.15, 2.01], [2.1, 10.75, 14.16], [4.24, 5.96, 14.31], [13.1, 12.63, 3.39], [3.42, 0.59, 3.24], [6.04, 0.17, 9.23], [12.25, 6.6, 5.64], [0.99, 13.94, 0.95], [14.82, 10.11, 11.31], [0.65, 13.78, 12.29], [0.61, 12.72, 8.58], [11.4, 9.16, 2.78], [2.53, 0.76, 9.78], [8.83, 6.3, 3.74], [9.18, 5.5, 7.59]], "Te": [[10.19, 3.02, 1.09], [1.86, 7.05, 14.51], [12.09, 1.17, 1.8], [0.11, 2.09, 12.83], [14.57, 6.48, 10.95], [6.35, 2.91, 12.64], [12.2, 13.46, 11.59], [11.75, 12.21, 9.18], [8.49, 1.03, 13.14], [7.83, 12.27, 11.58], [1.38, 5.98, 5.58], [12.73, 0.03, 6.31], [2.13, 11.58, 4.98], [3.54, 1.58, 14.23], [3.57, 10.96, 10.96], [6.94, 8.87, 0.99], [11.49, 7.98, 9.34], [4.51, 11.79, 8.53], [6.53, 6.32, 4.95], [13.84, 8.08, 14.54], [0.53, 2.97, 1.41], [3.91, 2.62, 6.59], [4.09, 4.6, 2.77], [14.37, 3.35, 8.72], [12.52, 2.56, 12.63], [3.04, 10.23, 1.51], [8.19, 5.33, 14.45], [0.31, 2.83, 4.15], [5.45, 7.22, 12.45], [11.07, 12.18, 0.5], [13.38, 0.74, 8.82], [2.07, 6.73, 9.81], [4.47, 14.12, 13.7], [9.38, 5.61, 11.94], [14.81, 13.88, 4.85], [10.99, 9.66, 12.6], [13.73, 11.38, 0.04], [12.88, 5.4, 13.51], [7.2, 0.1, 1.49], [1.94, 6.35, 2.91], [5.92, 9.66, 13.58], [9.96, 7.16, 0.44], [4.12, 9.57, 4.82], [4.57, 6.4, 7.7], [2.34, 0.42, 7.3], [2.88, 4.43, 11.18], [11.6, 14.7, 14.57], [9.67, 1.06, 10.71], [6.99, 2.54, 3.06], [7.37, 4.26, 10.54]]}}, "density": {"method": "The volume that VASP's r²SCAN+rVV10 gave after the learned potential's quench.", "known_error": "It was about 4% under the measured density in 32 chalcogenide glasses and films.", "g_per_cm3": 4.96}, "thermal_conductivity": {"method": "Calculated by the harmonic theory of Allen and Feldman, in r²SCAN+rVV10 without spin, by our plane-wave PAW DFT code. That relaxed the cell's atoms again at its volume, to 0.003 eV/Å, and found its force constants by perturbation theory, at 300 eV and Γ. They were interpolated to 4×4×4 wavevectors. The long-ranged forces of the Born charges are left out in this cell, where the filled and empty levels at that k-point, which may be a defect's, lie within 0.5 eV, and the levels there are smeared by 0.05 eV. A mode's diffusivity sums its couplings to the others by the heat flux, and we gave that sum's delta function a Gaussian's standard deviation of 0.3 meV, which is four spacings of the lower half of the modes. The modes have Bose–Einstein statistics, and the structure is frozen at every temperature. Anharmonicity, the long free paths of sound waves, any electrons' heat and a film's interfaces are left out.", "known_error": "It usually reads low, and it failed its check on changes. For about 35 chalcogenide glasses and films at room temperature, it gave a median of about 0.75 of the measured value, and 0.6 to 1.15 for eight in ten. Most bulk selenides read about 0.7, as did Ge₂Sb₂Te₅, the best-measured film, while one laboratory's films and two Te-rich glasses mostly read high. It followed the changes among bulk Ge–Ga–Se glasses, but among like tellurides it did worse than assuming none. Other temperatures are unchecked, and many such glasses soften or crystallise below 600 K.", "at_300_k_w_per_m_k": 0.113, "along_x_y_and_z_at_300_k_w_per_m_k": [0.0978, 0.121, 0.121], "by_temperature_w_per_m_k": {"100 K": 0.107, "150 K": 0.111, "200 K": 0.112, "250 K": 0.113, "300 K": 0.113, "400 K": 0.114, "500 K": 0.114, "600 K": 0.114}}, "run_times": ["r²SCAN+rVV10 relaxation, perturbation theory and Allen–Feldman sums in our DFT code (100 atoms): 3,650 s on 16 vCPUs (Intel Xeon)."]}